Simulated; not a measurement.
{"formula": "BiNiO3", "space_group": "P2_1/m", "property": "magnetic ordering temperature, exchange couplings and magnons", "method": {"name": "r²SCAN linear response, with a classical Monte Carlo", "program": "The DFT code and UppASD 6.0.2"}, "notes": ["The spins are turned slightly, with all the electrons free to relax, and the energy is mapped on E = −Σ J e·e over pairs of unit vectors, so a positive J favours parallel spins.", "The magnons are from linear spin-wave theory without anisotropy.", "The response leaves out the U with which the crystal was relaxed.", "The Curie–Weiss temperature is much rougher than an ordering temperature, and can have the wrong sign where couplings compete.", "A coupling's neighbours are the number of such pairs that an atom of its first site has, on average.", "With the same couplings, quantum spins S would have mean-field and Curie–Weiss temperatures (S + 1)/S times as large as these classical ones.", "An element's sites are numbered as they come in the structure.", "The values leave out spin–orbit coupling.", "The remaining notes are on the crystal's structure and ground state.", "In our tests on oxides of divalent Mn or Ni, the gap in r²SCAN with a U was mostly too narrow, by up to 1.8 eV.", "r²SCAN+U can choose the wrong magnetic order, or give one to a crystal that really has none."], "values": {"neel_temperature_K": 285, "mean_field_temperature_K": 390, "curie_weiss_temperature_K": -367, "model_keeps_the_order": true, "magnon_bandwidth_meV": 116, "fastest_magnon_speed_km_per_s": 41, "mean_spins_with_what_they_induce_μB": {"Ni1": 1.84, "Ni2": 1.85}, "chief_couplings": [{"pair": "Ni1–Ni2", "distance_Å": 3.85, "neighbours": 2, "spins": "opposed", "J_meV": -18.2}, {"pair": "Ni1–Ni2", "distance_Å": 3.89, "neighbours": 2, "spins": "opposed", "J_meV": -15.5}, {"pair": "Ni1–Ni2", "distance_Å": 5.46, "neighbours": 2, "spins": "parallel", "J_meV": 0.7}, {"pair": "Ni1–Ni2", "distance_Å": 5.46, "neighbours": 2, "spins": "parallel", "J_meV": 0.1}, {"pair": "Ni1–Ni2", "distance_Å": 5.49, "neighbours": 2, "spins": "parallel", "J_meV": -0.6}, {"pair": "Ni1–Ni2", "distance_Å": 5.49, "neighbours": 2, "spins": "parallel", "J_meV": 0.0}, {"pair": "Ni1–Ni1", "distance_Å": 3.87, "neighbours": 2, "spins": "opposed", "J_meV": -16.3}, {"pair": "Ni2–Ni2", "distance_Å": 3.87, "neighbours": 2, "spins": "opposed", "J_meV": -14.5}]}, "measured": ["Measured on BiNiO3 (perovskite, P-1): Curie-Weiss temperature -262 K.", "Measured on BiNiO3 (P-1): Néel temperature 300 K (onset of weak spin-canted moment)."], "structure": {"cell": {"a": 5.318, "b": 7.748, "c": 5.621, "beta": 90.49}, "sites": [["Bi", "2e", 0.0173, 0.25, 0.449], ["Bi", "2e", 0.4704, 0.25, 0.9333], ["Ni", "2a", 0, 0, 0], ["Ni", "2d", 0.5, 0, 0.5], ["O", "2e", 0.6121, 0.25, 0.5728], ["O", "2e", 0.8515, 0.25, 0.0304], ["O", "4f", 0.199, 0.0685, 0.7061], ["O", "4f", 0.3207, 0.0668, 0.1816]], "relaxed_in": "r²SCAN+U (U = 2.4 eV on Ni)", "starting_structure": "a calculated one from the Materials Project"}, "ground_state": {"method": "r²SCAN+U", "program": "dft", "energy_above_hull_meV_per_atom": 33, "magnetic_order": "antiferromagnetic"}, "notes_on_the_results": {"notes": ["In this calculation it is an insulator.", "All of one atom's couplings add up to: Ni1 +103, Ni2 +99.1 meV. In such a sum each counts as positive where it favours this order. The model fades them out between 7 and 14 Å, and each sum is of the faded ones, though the chief couplings are given whole. In the model, parallel spins lie 98 meV per spin above this order, with the structure held.", "In the model this order is stable against every small turn, so no spiral, canting or other order lies lower.", "The response is on a k-mesh of 126 points, with a smearing of 0.05 eV.", "For Cr, Mn, Fe and Ni, r²SCAN's couplings are usually too strong (judging by Alaei et al., arXiv:2504.15764). Classical spins order too low, which partly hides that in the temperature."]}, "run_times": {"this_property": ["r²SCAN single point (20 atoms, 72 k-points, spin-polarised, light settings): 9 s on 16 vCPUs (AMD EPYC).", "r²SCAN single point with exchange couplings (20 atoms, 126 k-points, spin-polarised): 6.9 min on 16 vCPUs (Intel Xeon).", "UppASD, classical Heisenberg Monte Carlo temperature scan with the model's ground state and spin waves (4 spins and 396 couplings per cell, supercells of some thousands of spins): 3.1 min on 2 vCPUs (AMD EPYC).", "Together these used 2.0 vCPU-hours."]}}